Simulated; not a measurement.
{"formula": "LaGe3", "space_group": "Cmcm", "property": "electric field gradients and quadrupole couplings", "method": {"name": "r²SCAN", "program": "dft", "known_error": "In our tests on 74 crystals, 83 quadrupole couplings of various elements lay typically 10% from the measured ones, and within 25% four times in five, though small ones can be far off."}, "notes": ["The gradients are for atoms at rest. Vzz is the tensor's principal value of largest size. A coupling is the size of eQVzz/h, for the isotope's tabulated quadrupole moment Q (Stone, IAEA, INDC(NDS)-0833, 2021). A site's number counts its element's sites in the structure's order."], "caution": "Some of these results are doubtful; see the notes after them.", "values": {"sites": {"La": {"Vzz_1e21_V_per_m2": 3.66, "asymmetry": 0.53, "Vzz_axis": "along a", "isotope": "139La", "quadrupole_coupling_size_MHz": 18.2, "highest_NQR_line_MHz": 3.79}, "Ge1": {"Vzz_1e21_V_per_m2": -7.82, "asymmetry": 0.19, "isotope": "73Ge", "quadrupole_coupling_size_MHz": 37.1, "highest_NQR_line_MHz": 6.16}, "Ge2": {"Vzz_1e21_V_per_m2": -12.9, "asymmetry": 0.5, "isotope": "73Ge", "quadrupole_coupling_size_MHz": 61.3, "highest_NQR_line_MHz": 10.0}, "Ge3": {"Vzz_1e21_V_per_m2": -12.3, "asymmetry": 0.49, "isotope": "73Ge", "quadrupole_coupling_size_MHz": 58.2, "highest_NQR_line_MHz": 9.51}}}, "structure": {"cell": {"a": 4.122, "b": 22.647, "c": 3.983}, "sites": [["La", "4c", 0, 0.0872, 0.25], ["Ge", "4c", 0, 0.4669, 0.25], ["Ge", "4c", 0, 0.6942, 0.25], ["Ge", "4c", 0, 0.8031, 0.25]], "relaxed_in": "r²SCAN", "starting_structure": "a calculated one from the Alexandria database"}, "ground_state": {"method": "r²SCAN", "program": "dft", "energy_above_hull_meV_per_atom": 79, "magnetic_order": "none"}, "notes_on_the_results": {"notes": ["At Ge1, Ge2 and Ge3, a coarser mesh of k-points may change the gradient by up to a quarter, or by 0.04 × 10²¹ V/m² where it is small."]}, "run_times": {"this_property": ["r²SCAN single point with electric field gradients, 2 runs (8 atoms): 22 s (1,056 k-points) and 34 s (2,080 k-points) on 16 vCPUs (Intel Xeon)."]}}